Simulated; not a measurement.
{"formula": "Sc3NiPd2Sn3", "space_group": "P-62m", "property": "electron–phonon coupling and superconductivity", "method": {"name": "An attempt at harmonic phonons and their coupling to the electrons by linear response in r²SCAN, without spin–orbit coupling", "program": "dft", "known_error": "In our tests, several metals that have been made had an imaginary phonon in PBEsol, and of the 48 that didn't, three had one in r²SCAN."}, "structure": {"cell": {"a": 7.412, "c": 3.536}, "sites": [["Sc", "3f", 0.3911, 0, 0], ["Ni", "1a", 0, 0, 0], ["Pd", "2d", "1/3", "2/3", 0.5], ["Sn", "3g", 0.7374, 0, 0.5]], "relaxed_in": "r²SCAN", "starting_structure": "a calculated one from the Open Quantum Materials Database"}, "values": {"electron_phonon_coupling_lambda": null, "superconducting_temperature_K": null}, "ground_state": {"method": "r²SCAN", "program": "dft", "energy_above_hull_meV_per_atom": 0, "magnetic_order": "none"}, "notes_on_the_results": {"notes": ["No value is given. In r²SCAN it has an imaginary harmonic phonon, of 5.5i meV at q = (0, 0, 0.5) in the reciprocal axes of the cell that is given. The crystal may distort, or be held by its atoms' own motion, or the functional may be wrong. In that phonon, Pd has 80% of the atoms' mean square displacement and Sc 20%. That displacement is 80% along c and 20% in the plane of a and b. Of the mean square motion between Pd and its nearest neighbours (Sc and Sn), 6% is along the bonds and the rest across them."]}, "run_times": {"this_property": ["r²SCAN single point, 2 runs (9 atoms): 13 s (63 k-points) and 48 s (686 k-points) on 4 vCPUs (Intel Xeon).", "r²SCAN relaxation (9 atoms, 275 k-points, 4 steps): 35 s on 4 vCPUs (Intel Xeon).", "r²SCAN DFPT electron–phonon coupling with its ground state, Boltzmann resistivity and Eliashberg equations, stopped early after an imaginary phonon (9 atoms, 128 k-points, 16-point q-mesh): 3.4 min on 60 vCPUs (Intel Xeon).", "Together these used 3.5 vCPU-hours."]}}